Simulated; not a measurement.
{"formula": "CsTlCuCl4", "space_group": "P2_1/m", "property": "magnetic ground state among collinear orders", "method": {"name": "r²SCAN+rVV10", "program": "dft", "known_error": "On insulators without a U in our tests, it told rightly whether a magnet has a net moment or is an antiferromagnet in 124 of 135, missed measured ordered moments by 0.4 μB on average, and gave an order to 9 of 22 that really have none. Its competing phases and elements may have used any of our builds. Put on one zero, their energies agreed within 0.13 meV per atom in nine of ten, but about one magnetic run in fifty ended in another state."}, "notes": ["The moments are spins alone, and a site's is that within a sphere whose radius is about 0.4 of its atom's shortest bond.", "A label such as Cl1 counts that element's sites, in the structure's order.", "The values with spin–orbit coupling rest on a further run, with no atom moved and the spins started along c. All the others leave it out.", "r²SCAN binds monovalent Cu in halides too weakly against divalent Cu and the metal, by 0.3 to 0.5 eV for each Cu atom in our tests against measurement. So it makes the real CuCl, CuBr and CuI unstable, and halides with less Cu too stable.", "Without a U, the gap in r²SCAN+rVV10 of a compound with moments on an open d shell can be several times too narrow."], "caution": "Some of these results are doubtful; see the notes after them.", "structure": {"cell": {"a": 6.077, "b": 7.276, "c": 9.339, "beta": 100.31}, "sites": [["Cs", "2e", 0.2497, 0.25, 0.4111], ["Tl", "2e", 0.6737, 0.25, 0.9651], ["Cu", "2e", 0.1131, 0.25, 0.7952], ["Cl", "2e", 0.2014, 0.25, 0.0397], ["Cl", "2e", 0.808, 0.25, 0.6239], ["Cl", "4f", 0.2657, 0.5189, 0.7483]], "relaxed_in": "r²SCAN+rVV10", "starting_structure": "a calculated one from the Alexandria database"}, "values": {"magnetic_order": "antiferromagnetic", "kind_of_order_is_decided_in_this_method": true, "net_moment_μB_per_formula_unit": 0.0, "site_moments_μB": {"Cu": [0.57, -0.57], "Cl1": [0.07, -0.07], "Cl2": [0.08, -0.08], "Cl3": [0.07, -0.07]}, "with_spin_orbit": {"sizes_of_spin_moments_μB": {"Cu": 0.57}}, "without_it_on_the_same_k_points": {"sizes_of_spin_moments_μB": {"Cu": 0.57}}, "list_of_orders": [{"order": "the ground state's order (spins opposed in half of the Cu–Cu pairs at 5.62 Å, all at 6.08 Å and half at 6.54 Å)", "energy_meV_per_magnetic_atom": -1.0}, {"order": "spins opposed in half of the Cu–Cu pairs at 5.62 Å, none at 6.08 Å and half at 6.54 Å", "energy_meV_per_magnetic_atom": -0.7}, {"order": "spins opposed in none of the Cu–Cu pairs at 5.62 Å, all at 6.08 Å and all at 6.54 Å", "energy_meV_per_magnetic_atom": -0.6}, {"order": "spins opposed in all of the Cu–Cu pairs at 5.62 Å, all at 6.08 Å and all at 6.54 Å", "energy_meV_per_magnetic_atom": -0.6}, {"order": "parallel spins", "energy_meV_per_magnetic_atom": 0}]}, "ground_state": {"method": "r²SCAN+rVV10", "program": "dft", "energy_above_hull_meV_per_atom": 35}, "notes_on_the_results": {"notes": ["By their coarse meshes of k-points, the list's energies can be several meV off.", "Spins are opposed in half of the Cu–Cu pairs at 5.62 Å and in all at 6.08 Å. The spins form (1 1 −2) layers 1.6 to 1.9 Å apart, two up and two down.", "This is the lowest state found from 11 collinear starts. The list's distances and energies, per Cu, are from rougher runs with fewer k-points, on the structure relaxed from parallel spins. With the full k-points, and relaxed only where that promised a gain, this state lies 1.0 meV per Cu below parallel spins. Relaxing this order promised next to no gain, so its structure is the one to which the parallel start relaxed. The list leaves out further states, from −0.4 up."]}}